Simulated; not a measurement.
{"formula": "LaAc3Cr4O12", "space_group": "Pm", "property": "electric field gradients and quadrupole couplings", "method": {"name": "r²SCAN+U (U = 1 eV on Cr)", "program": "dft", "known_error": "In our tests on 74 crystals, none a known magnet or with a U, 83 quadrupole couplings lay typically 10% from the measured ones, but small ones can be far off, and in four salts with nearly degenerate d orbitals Fe's Mössbauer splittings were mostly 1.6 to 3 times too large."}, "notes": ["The gradients are for atoms at rest. Vzz is the tensor's principal value of largest size. A coupling is the size of eQVzz/h, for the isotope's tabulated quadrupole moment Q (Stone, IAEA, INDC(NDS)-0833, 2021). A site's number counts its element's sites in the structure's order.", "The gradients are those of the magnetic state, whose order, uneven filling of the orbitals or slight distortion can give a site a gradient or an asymmetry that the structure's symmetry forbids. Where it makes a site's atoms differ, the largest is given. An NQR line leaves out the hyperfine field of that order, which would split it.", "The values leave out spin–orbit coupling.", "The remaining notes are on the crystal's structure and ground state.", "In our tests on oxides, the gap in r²SCAN with a U missed measured ones by 0.5 eV on average, and was about as often too wide as too narrow.", "r²SCAN+U can choose the wrong magnetic order, or give one to a crystal that really has none."], "caution": "Some of these results are doubtful; see the notes after them.", "structure": {"cell": {"a": 5.553, "b": 7.842, "c": 5.584, "beta": 90.31}, "sites": [["La", "1a", 0.0089, 0, 0.0008], ["Cr", "2c", 0.0176, 0.2481, 0.5006], ["Cr", "2c", 0.5174, 0.2481, 0.0012], ["Ac", "1a", 0.5136, 0, 0.5021], ["Ac", "1b", 0.0215, 0.5, 0.0015], ["Ac", "1b", 0.5219, 0.5, 0.4972], ["O", "1a", 0.0039, 0, 0.4439], ["O", "1a", 0.5419, 0, 0.0437], ["O", "1b", 0.0319, 0.5, 0.5436], ["O", "1b", 0.502, 0.5, 0.9571], ["O", "2c", 0.2552, 0.2147, 0.7631], ["O", "2c", 0.2755, 0.2641, 0.2589], ["O", "2c", 0.7627, 0.2314, 0.746], ["O", "2c", 0.7741, 0.2788, 0.2446]], "relaxed_in": "r²SCAN+U (U = 1 eV on Cr)", "starting_structure": "a guess, made by putting other elements into another crystal's structure, and relaxing or resizing it with learned potentials"}, "values": {"sites": {"La": {"Vzz_1e21_V_per_m2": -8.89, "asymmetry": 0.1, "Vzz_axis": "at 35° to its shortest bond (to O)", "isotope": "139La", "quadrupole_coupling_size_MHz": 44.3, "highest_NQR_line_MHz": 9.48}, "Cr1": {"Vzz_1e21_V_per_m2": -0.23, "asymmetry": 0.53, "isotope": "53Cr", "quadrupole_coupling_size_MHz": 0.837, "highest_NQR_line_MHz": 0.438}, "Cr2": {"Vzz_1e21_V_per_m2": -0.173, "asymmetry": 0.31, "isotope": "53Cr", "quadrupole_coupling_size_MHz": 0.628, "highest_NQR_line_MHz": 0.319}, "Ac1": {"Vzz_1e21_V_per_m2": -9.47, "asymmetry": 0.83}, "Ac2": {"Vzz_1e21_V_per_m2": -15.9, "asymmetry": 0.17}, "Ac3": {"Vzz_1e21_V_per_m2": 8.38, "asymmetry": 0.86}, "O1": {"Vzz_1e21_V_per_m2": 4.63, "asymmetry": 0.11, "isotope": "17O", "quadrupole_coupling_size_MHz": 2.87, "highest_NQR_line_MHz": 0.858}, "O2": {"Vzz_1e21_V_per_m2": 4.86, "asymmetry": 0.35, "isotope": "17O", "quadrupole_coupling_size_MHz": 3.01, "highest_NQR_line_MHz": 0.881}, "O3": {"Vzz_1e21_V_per_m2": 5.08, "asymmetry": 0.19, "isotope": "17O", "quadrupole_coupling_size_MHz": 3.14, "highest_NQR_line_MHz": 0.936}, "O4": {"Vzz_1e21_V_per_m2": 5.02, "asymmetry": 0.08, "isotope": "17O", "quadrupole_coupling_size_MHz": 3.11, "highest_NQR_line_MHz": 0.931}, "O5": {"Vzz_1e21_V_per_m2": 4.73, "asymmetry": 0.19, "isotope": "17O", "quadrupole_coupling_size_MHz": 2.93, "highest_NQR_line_MHz": 0.872}, "O6": {"Vzz_1e21_V_per_m2": 4.95, "asymmetry": 0.03, "isotope": "17O", "quadrupole_coupling_size_MHz": 3.06, "highest_NQR_line_MHz": 0.919}, "O7": {"Vzz_1e21_V_per_m2": 4.81, "asymmetry": 0.22, "isotope": "17O", "quadrupole_coupling_size_MHz": 2.97, "highest_NQR_line_MHz": 0.883}, "O8": {"Vzz_1e21_V_per_m2": 5.02, "asymmetry": 0.14, "isotope": "17O", "quadrupole_coupling_size_MHz": 3.11, "highest_NQR_line_MHz": 0.928}}}, "ground_state": {"method": "r²SCAN+U", "program": "dft", "energy_above_hull_meV_per_atom": 4, "magnetic_order": "antiferromagnetic"}, "notes_on_the_results": {"notes": ["We haven't compared a gradient at Ac1, Ac2 and Ac3 with measurement, so the known error doesn't cover it.", "Where the asymmetry is near 1, Vzz's sign and axis say little."]}, "run_times": {"this_property": ["r²SCAN+U single point with electric field gradients (20 atoms, 150 k-points, spin-polarised): 45 s on 16 vCPUs (AMD EPYC)."]}}